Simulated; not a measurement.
{"formula": "Y3Al3Cr2O12", "space_group": "Ia-3d", "property": "relaxed structure and formation energy", "method": {"name": "r²SCAN+U (U = 1 eV on Cr)", "program": "dft", "known_error": "On oxides and halides with a U in our tests, it missed measured formation enthalpies by 0.03 eV per atom and volumes by 1% on average. Its competing phases and elements may have used any of our builds. Put on one zero, their energies agreed within 0.13 meV per atom in nine of ten, but about one magnetic run in fifty ended in another state."}, "notes": ["A learned potential took the relaxation's first steps, and DFT finished it. No distortion of lower symmetry was looked for, except any that an order of spins or orbitals brings, so the crystal may be unstable against one.", "The hull is built from a list of measured and predicted phases of these elements, in the same method. Most of those were relaxed by a learned potential and then loosely by DFT, which in a few left the potential's cell as it was.", "The energies of the metals with a U, and of O₂, F₂ and Cl₂, each have a shift that is fitted to measured formation enthalpies.", "The formation energy is relative to hcp Y (ferromagnetic in r²SCAN, unlike the real metal; the moments lower that metal by about 40 meV per Y atom), fcc Al, Cr's fitted energy and O₂'s fitted energy.", "Our list of phases has no other structure of this formula, so none was compared.", "The relaxed crystal is itself among the listed phases, one from the Materials Project.", "In our tests on oxides, the gap in r²SCAN with a U missed measured ones by 0.5 eV on average, and was about as often too wide as too narrow.", "r²SCAN+U can choose the wrong magnetic order, or give one to a crystal that really has none."], "caution": "Some of these results are doubtful; see the notes after them.", "values": {"formation_energy_eV_per_atom": -3.411, "energy_above_hull_meV_per_atom": 0, "band_gap_eV": 3.51, "gap_is_direct": false, "least_direct_gap_eV": 3.56, "density_g_per_cm3": 4.78, "volume_Å3_per_atom": 11.18, "magnetic_order": "ferromagnetic", "kind_of_order_is_decided_in_this_method": false, "net_moment_μB_per_formula_unit": 6.0, "dimensions_of_bonding": 3, "is_polar": false, "nearest_neighbours_Å": {"Al–O": 1.77, "Cr–O": 2.0, "Y–O": 2.33}, "neighbours": {"Y": "8 O (4 at 2.33 and 4 at 2.43 Å)", "Al": "4 O at 1.77 Å [AlO₄ tetrahedron, angles 100 to 115°]", "Cr": "6 O at 2.00 Å [CrO₆ octahedron, angles 86 to 94°]", "O": "1 Al at 1.77 Å, 1 Cr at 2.00 Å (Al–O–Cr 128°) and 2 Y at 2.33 and 2.43 Å"}, "shortest_distances_of_other_pairs_Å": {"Y–Al": 3.04, "Y–Cr": 3.39, "Al–Cr": 3.39, "Y–Y": 3.72, "Al–Al": 3.72}, "lowest_mixture_of_other_formulas": [{"formula": "Y3Al5O12", "space_group": "Ia-3d", "share_of_atoms": 0.6, "formation_energy_eV_per_atom": -3.666, "structure_is_from": "the Materials Project"}, {"formula": "YCrO3", "space_group": "Pnma", "share_of_atoms": 0.3, "formation_energy_eV_per_atom": -3.226, "structure_is_from": "the Materials Project"}, {"formula": "Cr2O3", "space_group": "R-3c", "share_of_atoms": 0.1, "formation_energy_eV_per_atom": -2.375, "structure_is_from": "the Materials Project"}], "energy_above_that_mixture_meV_per_atom": -6}, "structure": {"cell": {"a": 12.14}, "sites": [["Y", "24c", 0.125, 0, 0.25], ["Al", "24d", 0.375, 0, 0.25], ["Cr", "16a", 0, 0, 0], ["O", "96h", 0.031, 0.0539, 0.6527]], "relaxed_in": "r²SCAN+U (U = 1 eV on Cr)", "before_relaxation": {"source": "a calculated one from the Materials Project", "space_group": "Ia-3d", "cell": {"a": 12.283}, "sites": [["Y", "24c", 0.125, 0, 0.25], ["Al", "24d", 0.375, 0, 0.25], ["Cr", "16a", 0, 0, 0], ["O", "96h", 0.0309, 0.0545, 0.6533]]}}, "notes_on_the_results": {"notes": ["The lowest orders that were compared lie within 1 meV per magnetic atom of each other, so in this method the crystal would order only below about 10 K, if at all, unless other pairs of spins couple more strongly.", "Through its 8 O, Y shares edges with 4 Y, 2 Al and 4 Cr, and corners with 4 Al. Through its 4 O, Al shares edges with 2 Y, and corners with 4 Y and 4 Cr. Through its 6 O, Cr shares edges with 6 Y, and corners with 6 Al.", "The magnetic order is undecided, since the lowest states are too close to rank with confidence.", "The gap depends on the order: in r²SCAN+U and on the same k-points, another state, with opposed spins and no net moment, has a gap that is 0.30 eV wider.", "Occupations of the d shells' natural orbitals, out of 1 for each spin, with U = 1 eV on Cr: Cr, majority 0.99 × 3, 0.29 × 2 and minority 0.23 × 2, 0.08 × 3.", "The band gap is indirect, from Γ to a point near k = (0.38, 0.38, 0.03). At their nearest, the two edges' k-points lie 0.28 Å⁻¹ apart. Both edges of the gap belong to the majority spin. The least direct gap within one spin lies at a point near k = (0.25, 0.25, 0). Here k is in the reciprocal axes of the conventional cell."]}, "run_times": {"relaxation_and_ground_state": ["The learned potential PET-OMat, first guess at the structure, which DFT may not use (80 atoms): 15 s on 4 vCPUs (AMD EPYC).", "r²SCAN+U single point, 4 runs (80 atoms, spin-polarised): from 39 s to 1.9 min (both of those: 2×2×2 k-mesh, light settings) on 4 vCPUs, summing to 4.0 min.", "r²SCAN+U single point, 13 runs (spin-polarised): from 11 s (80 atoms, 2×2×2 k-mesh, light settings) to 3.2 min (160 atoms, 32 k-points) on 16 vCPUs (AMD EPYC), summing to 8.6 min.", "r²SCAN+U single point, 3 runs (80 atoms, spin-polarised): from 4 s (2×2×2 k-mesh, light settings) to 4 s (4×4×4 k-mesh) on one H100 GPU, summing to 11 s.", "r²SCAN+U relaxation (80 atoms, 3×3×3 k-mesh, spin-polarised, 5 steps): 5 s on one H100 GPU.", "r²SCAN+U single point (80 atoms, 2×2×2 k-mesh, light settings): 30 s on 4 vCPUs (AMD EPYC).", "r²SCAN+U single point with band energies, 3 runs (80 atoms, 4×4×4 k-mesh, spin-polarised): from 4 s (bands at 8 k-points) to 4 s (bands at 12 k-points) on one H100 GPU, summing to 13 s.", "r²SCAN+U single point with band energies (80 atoms, 4×4×4 k-mesh, bands at 12 k-points, spin-polarised): 42 s on 16 vCPUs (AMD EPYC).", "Together these used 2.8 vCPU-hours and 28 s of an H100."]}}